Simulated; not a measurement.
{"formula": "SrRuOsP2", "space_group": "I-4m2", "property": "relaxed structure and formation energy", "method": {"name": "r²SCAN", "program": "our DFT code", "known_error": "On compounds other than oxides and halides in our tests, it missed measured formation enthalpies by 0.06 eV per atom and volumes by 1.6% on average. Its competing phases and elements may have used any of our builds. Put on one zero, their energies agreed within 0.13 meV per atom in nine of ten, but about one magnetic run in fifty ended in another state."}, "notes": ["A learned potential took the relaxation's first steps, and DFT finished it. No distortion of lower symmetry was looked for, except any that an order of spins or orbitals brings, so the crystal may be unstable against one.", "The values with spin–orbit coupling rest on a further run, with no atom moved. All the others leave it out. In our tests on six compounds, our DFT code and VASP differed by 0.01 eV per atom on average in the coupling's effect on the formation energy.", "The hull is built from a list of measured and predicted phases of these elements, in the same method. Most of those were relaxed by a learned potential and then loosely by DFT, which in a few left the potential's cell as it was.", "In our tests the cohesive energies of 22 transition metals missed by 0.4 eV per atom on average, and a compound carries its elements' errors in proportion.", "The states at the Fermi level are averaged over about 0.1 eV.", "Our list of phases has no other structure of this formula, so none was compared."], "values": {"formation_energy_eV_per_atom": -0.907, "energy_above_hull_meV_per_atom": 0, "cohesive_energy_eV_per_atom": 5.5, "band_gap_eV": 0.0, "states_at_fermi_level_per_eV_per_atom": 0.33, "unenhanced_sommerfeld_coefficient_mJ_per_K2_per_mol_of_atoms": 0.77, "density_g_per_cm3": 7.89, "volume_Å3_per_atom": 18.55, "magnetic_order": "none", "formation_energy_with_spin_orbit_eV_per_atom": -0.894, "band_gap_with_spin_orbit_eV": 0.0, "states_at_fermi_level_with_spin_orbit_per_eV_per_atom": 0.35, "dimensions_of_bonding": 3, "is_polar": false, "nearest_neighbours_Å": {"Os–P": 2.32, "Ru–P": 2.32, "Sr–P": 3.33}, "neighbours": {"Sr": "8 P at 3.33 Å [SrP₈ cube; 2 more P at 3.97 Å]", "Ru": "4 P at 2.32 Å and 4 Os at 2.86 Å [RuP₄ tetrahedron, angles 104 to 121°]", "Os": "4 P at 2.32 Å and 4 Ru at 2.86 Å [OsP₄ tetrahedron, angles 104 to 121°]", "P": "2 Ru at 2.32 Å, 2 Os at 2.32 Å and 4 Sr at 3.33 Å"}, "shortest_distances_of_other_pairs_Å": {"Sr–Ru": 3.48, "Sr–Os": 3.48}, "lowest_mixture_of_other_formulas": [{"formula": "SrOs2P2", "space_group": "I4/mmm", "share_of_atoms": 0.5, "formation_energy_eV_per_atom": -0.756, "structure_is_from": "the Materials Project"}, {"formula": "SrRu2P2", "space_group": "I4/mmm", "share_of_atoms": 0.5, "formation_energy_eV_per_atom": -1.045, "structure_is_from": "the Materials Project"}], "energy_above_that_mixture_meV_per_atom": -7}, "structure": {"cell": {"a": 4.045, "c": 11.337}, "sites": [["Sr", "2a", 0, 0, 0], ["Ru", "2c", 0, 0.5, 0.25], ["Os", "2d", 0, 0.5, 0.75], ["P", "4e", 0, 0, 0.35]], "relaxed_in": "r²SCAN", "before_relaxation": {"source": "a calculated one from the Alexandria database", "space_group": "I-4m2", "cell": {"a": 4.07, "c": 11.333}, "sites": [["Sr", "2a", 0, 0, 0], ["Ru", "2c", 0, 0.5, 0.25], ["Os", "2d", 0, 0.5, 0.75], ["P", "4e", 0, 0, 0.3513]]}}, "notes_on_the_results": {"notes": ["Through its 8 P, Sr shares faces with 4 Sr, edges with 4 Sr, 4 Ru and 4 Os, and corners with 8 Ru and 8 Os. Through its 4 P, Ru shares edges with 4 Sr and 4 Os, and corners with 8 Sr and 4 Ru (Ru–P–Ru 121°). Through its 4 P, Os shares edges with 4 Sr and 4 Ru, and corners with 8 Sr and 4 Os (Os–P–Os 121°).", "The formation energy is relative to fcc Sr (ferromagnetic in r²SCAN, unlike the real metal; the moments lower that metal by about 8 meV per Sr atom), hcp Ru, hcp Os and black P (measured enthalpies usually start from red P or else from white P, which lies higher).", "The relaxed crystal is itself among the listed phases, one from Alexandria.", "No lower state came from starting with parallel or opposed spins."]}, "run_times": {"relaxation_and_ground_state": ["The learned potential PET-MAD, first guess at the structure, which DFT may not use (5 atoms): 17 s on 4 vCPUs (AMD EPYC).", "Our DFT code, r²SCAN single point, 10 runs: from 7 s (5 atoms, 392 k-points, light settings) to 36 s (10 atoms, 200 k-points, spin-polarised, light settings) on 4 vCPUs (Intel Xeon), summing to 2.5 min.", "Our DFT code, r²SCAN single point (10 atoms, 288 k-points, spin-polarised, light settings): 29 s on 16 vCPUs (Intel Xeon).", "Our DFT code, r²SCAN relaxation, 2 runs (5 atoms): 21 s (400 k-points, 6 steps) and 28 s (864 k-points, 5 steps) on 4 vCPUs (Intel Xeon).", "Our DFT code, r²SCAN single point with band energies (5 atoms, 512 k-points, bands at 187 k-points): 27 s on 4 vCPUs (Intel Xeon).", "Our DFT code, r²SCAN single point with density of states (5 atoms, 243 k-points, 1,944-point k-mesh for the density of states): 17 s on 4 vCPUs (Intel Xeon).", "Our DFT code, r²SCAN+SOC single point with density of states (5 atoms, 243 k-points, 1,944-point k-mesh for the density of states): 16 s on 16 vCPUs (Intel Xeon).", "Together these used 29 vCPU-minutes."]}}